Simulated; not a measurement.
{"material": "amorphous Be₀.₉Lu₀.₁O₀.₆₄N₀.₂₇ on GaN", "family": "amorphous insulators on GaN and silicon carbide", "design": {"channel": "GaN", "host": "Be", "guest": "Lu", "share": 0.1, "nitrogen": 0.3}, "what": "one cell of amorphous Be₀.₉Lu₀.₁O₀.₆₄N₀.₂₇", "formula": "Be72Lu8N22O51", "method": "Quenched from the melt with the learned potential PET-MAD, which also gave the vibrations, and relaxed with its cell in r²SCAN (our DFT code). The gap with vibrations is from one snapshot, so its difference from the gap at rest is noisy. A gap is at Γ. It passes over one filled level for every 20 anions, and up to as many empty ones that are spread over fewer than ten atoms. The optical permittivity is from r²SCAN in VASP.", "check_against_measurements": {"summary": "Barriers for holes were compared with 18 photoemission values from three groups, mostly of simple oxides on GaN. A change of insulator within one group's values was 0.63 eV off, against 1.03 eV for predicting no change, but among the metal oxides alone it was hardly better than predicting no change. Barriers for electrons failed the same check (1.6 eV off, no better than no change), and oxynitrides, the interface's own dipole and the other properties are unchecked.", "properties": {"barrier for holes": {"bar": "missed, with an error in a change of 0.63 eV, where 0.5 was allowed and predicting no change gives 1.03", "least_change_taken_as_resolved": "0.65 eV"}}, "failed": {"barrier for electrons": "an error in a change of 1.63 eV, against a bar of 0.50 and 1.60 for predicting no change"}}, "known_limit": "Against 12 measured cases on GaN and SiC, ten of this method's conduction edges were within about 0.8 eV, as often high as low. MgO's was about 3 eV too low, and that of an oxide of Al and Ti 1.5 eV too high. So a change in the barrier for electrons between insulators was no better than predicting none.", "caveats": ["By our own rule, a cell is partly crystallised if its cations' strongest Bragg peak is over half a perfect crystal's. Glassy ones have 0.15 to 0.4 of it, and some lie between.", "The hybrid's gaps of these glasses can miss those of real films by about 2 eV either way. Silica's is 9.9 eV against a measured 8.9 (Afanas'ev and Stesmans, 2000), and MgO's barriers on GaN are 2.3 eV for holes and 0.1 for electrons, against a measured 1.2 and 2.8 (Supardan and colleagues, 2019)."], "quench_ps": 15.0, "partly_crystallised": false, "density_g_cm3": 3.74, "optical_permittivity_zz": 3.314, "gap_ev": {"r2scan": 4.306, "hse06": 5.208, "dielectric_dependent_pbe0": 6.379, "dielectric_dependent_pbe0_with_vibrations": 5.929}, "cations": {"Be": {"anions_around": 3.403, "median_bond_angstrom": 1.634}, "Lu": {"anions_around": 6.75, "median_bond_angstrom": 2.308}}, "largest_force_left_ev_angstrom": 0.049, "structure_from_learned_potential": {"lattice_angstrom": [[11.239, 0.0, 0.0], [0.0, 11.239, 0.0], [0.0, 0.0, 11.239]], "sites_fractional": [["O", 0.6665, 0.0506, 0.2504], ["O", 0.1274, 0.2859, 0.2559], ["Be", 0.0503, 0.3971, 0.2477], ["N", 0.661, 0.4997, 0.824], ["Lu", 0.1686, 0.6246, 0.8051], ["N", 0.8771, 0.3832, 0.8337], ["O", 0.1164, 0.1984, 0.9041], ["N", 0.2766, 0.7158, 0.3195], ["N", 0.7188, 0.9496, 0.8217], ["O", 0.4405, 0.7855, 0.0712], ["Be", 0.9619, 0.6158, 0.6248], ["Be", 0.3005, 0.0195, 0.2107], ["Be", 0.4001, 0.2518, 0.8511], ["N", 0.1821, 0.3763, 0.5123], ["O", 0.0593, 0.7315, 0.9153], ["Be", 0.7976, 0.3773, 0.2672], ["Be", 0.5859, 0.3157, 0.2218], ["Be", 0.2004, 0.9641, 0.5949], ["O", 0.7153, 0.9785, 0.5756], ["Be", 0.796, 0.0669, 0.5113], ["Be", 0.8821, 0.2323, 0.187], ["Be", 0.2516, 0.1156, 0.6897], ["Lu", 0.8707, 0.7601, 0.8295], ["O", 0.9608, 0.9183, 0.8156], ["Be", 0.2425, 0.8491, 0.3888], ["N", 0.0174, 0.2535, 0.6391], ["Be", 0.9851, 0.1713, 0.9586], ["Be", 0.3998, 0.6514, 0.6292], ["Be", 0.3733, 0.0093, 0.4541], ["O", 0.9272, 0.0393, 0.5115], ["Be", 0.5193, 0.5511, 0.1087], ["O", 0.6293, 0.6364, 0.1], ["O", 0.29, 0.7225, 0.6796], ["Be", 0.447, 0.8559, 0.1914], ["Be", 0.0804, 0.8621, 0.224], ["Be", 0.19, 0.4774, 0.0437], ["Be", 0.0288, 0.163, 0.7635], ["Be", 0.5483, 0.8677, 0.4056], ["O", 0.4669, 0.5907, 0.7325], ["Be", 0.6823, 0.1394, 0.1422], ["Be", 0.5674, 0.6655, 0.5138], ["N", 0.285, 0.9827, 0.3464], ["Be", 0.7401, 0.1635, 0.3225], ["Be", 0.0158, 0.4275, 0.8773], ["N", 0.1328, 0.4297, 0.7813], ["N", 0.0475, 0.4797, 0.0162], ["N", 0.3016, 0.2397, 0.7436], ["O", 0.1054, 0.1373, 0.4518], ["Be", 0.4396, 0.2841, 0.365], ["Be", 0.9798, 0.0851, 0.3851], ["Be", 0.6805, 0.9743, 0.9592], ["Be", 0.179, 0.0899, 0.9785], ["O", 0.847, 0.7186, 0.0349], ["O", 0.0361, 0.7355, 0.2876], ["Be", 0.8569, 0.0087, 0.8252], ["O", 0.4569, 0.3863, 0.864], ["Be", 0.7625, 0.9509, 0.2628], ["Be", 0.5793, 0.758, 0.0671], ["Be", 0.8053, 0.2462, 0.8487], ["O", 0.1311, 0.8369, 0.1017], ["O", 0.6747, 0.7293, 0.747], ["O", 0.7998, 0.487, 0.0387], ["N", 0.903, 0.1414, 0.8469], ["O", 0.1133, 0.5008, 0.3163], ["Be", 0.0872, 0.9674, 0.8009], ["Lu", 0.3927, 0.9651, 0.9642], ["Be", 0.7575, 0.6769, 0.6321], ["Be", 0.2102, 0.3662, 0.3512], ["Be", 0.586, 0.1703, 0.9328], ["Lu", 0.0375, 0.6681, 0.0925], ["O", 0.9791, 0.1582, 0.1018], ["Be", 0.1636, 0.737, 0.5861], ["O", 0.9225, 0.3749, 0.1979], ["O", 0.5496, 0.3914, 0.3406], ["Be", 0.3599, 0.788, 0.7868], ["O", 0.4354, 0.9907, 0.1692], ["O", 0.706, 0.1643, 0.4606], ["N", 0.4309, 0.6262, 0.4895], ["Be", 0.9446, 0.0344, 0.1971], ["Be", 0.7351, 0.8498, 0.5053], ["Be", 0.524, 0.061, 0.2744], ["Be", 0.8727, 0.4449, 0.5025], ["Be", 0.3036, 0.6342, 0.206], ["O", 0.6642, 0.8595, 0.0385], ["O", 0.8565, 0.6018, 0.7127], ["Be", 0.1062, 0.2575, 0.5161], ["Be", 0.7541, 0.6128, 0.0575], ["O", 0.1852, 0.9657, 0.9093], ["Be", 0.4276, 0.1465, 0.5928], ["N", 0.5503, 0.0938, 0.6556], ["Be", 0.4339, 0.6833, 0.3346], ["Be", 0.6132, 0.8449, 0.7901], ["O", 0.5145, 0.0062, 0.4185], ["O", 0.808, 0.3915, 0.6163], ["Be", 0.3554, 0.6818, 0.0073], ["Be", 0.9052, 0.3283, 0.6944], ["O", 0.6615, 0.0937, 0.0199], ["O", 0.4336, 0.5824, 0.2272], ["Be", 0.1556, 0.0303, 0.3711], ["O", 0.4443, 0.5712, 0.9797], ["O", 0.4223, 0.2475, 0.4982], ["Be", 0.1385, 0.6491, 0.3428], ["Be", 0.7936, 0.4775, 0.7382], ["Be", 0.6087, 0.0671, 0.5171], ["Be", 0.0319, 0.1035, 0.5823], ["O", 0.883, 0.1399, 0.2984], ["O", 0.5034, 0.4014, 0.121], ["N", 0.4669, 0.8849, 0.7939], ["Be", 0.595, 0.3706, 0.8036], ["O", 0.0585, 0.698, 0.6741], ["Be", 0.4435, 0.4472, 0.2621], ["O", 0.6059, 0.7944, 0.5017], ["Be", 0.6676, 0.0144, 0.7014], ["O", 0.4904, 0.1981, 0.2577], ["Lu", 0.645, 0.3924, 0.5056], ["Be", 0.7948, 0.839, 0.0811], ["N", 0.3374, 0.0279, 0.5991], ["Be", 0.1565, 0.8321, 0.9654], ["N", 0.0411, 0.9813, 0.2949], ["Be", 0.5044, 0.5264, 0.8539], ["O", 0.657, 0.5817, 0.5795], ["Be", 0.4504, 0.9868, 0.6915], ["Be", 0.1148, 0.1796, 0.1677], ["O", 0.2885, 0.7556, 0.9062], ["O", 0.1738, 0.6236, 0.4916], ["N", 0.157, 0.8601, 0.5079], ["N", 0.6622, 0.2448, 0.8369], ["Lu", 0.9666, 0.8448, 0.4408], ["Be", 0.1061, 0.3744, 0.6497], ["O", 0.5524, 0.3404, 0.6638], ["O", 0.9806, 0.5197, 0.5288], ["Lu", 0.3582, 0.3804, 0.6252], ["Be", 0.4119, 0.4323, 0.9916], ["N", 0.1195, 0.0505, 0.6906], ["O", 0.5044, 0.7993, 0.2983], ["Be", 0.7644, 0.4467, 0.9116], ["N", 0.4398, 0.1553, 0.9484], ["O", 0.7841, 0.8887, 0.3766], ["O", 0.2395, 0.6089, 0.0868], ["Lu", 0.3643, 0.2369, 0.1123], ["Be", 0.5968, 0.2156, 0.7139], ["O", 0.8502, 0.939, 0.1527], ["O", 0.338, 0.3648, 0.3009], ["Be", 0.1081, 0.5, 0.4734], ["O", 0.8373, 0.7654, 0.5619], ["Be", 0.9239, 0.4397, 0.0717], ["Be", 0.192, 0.3007, 0.8268], ["Be", 0.2995, 0.6467, 0.4456], ["O", 0.2841, 0.3832, 0.018], ["Be", 0.6135, 0.5997, 0.7256], ["N", 0.225, 0.1022, 0.1139], ["N", 0.725, 0.2647, 0.2071], ["O", 0.799, 0.4257, 0.3914]]}, "structure_after_r2scan": {"lattice_angstrom": [[11.305, -0.006, -0.176], [-0.006, 11.338, -0.216], [-0.176, -0.216, 10.997]], "sites_fractional": [["O", 0.6649, 0.0487, 0.2552], ["O", 0.1409, 0.2907, 0.2288], ["Be", 0.0611, 0.4038, 0.2029], ["N", 0.6629, 0.5017, 0.8247], ["Lu", 0.1585, 0.6328, 0.7894], ["N", 0.8791, 0.3852, 0.8415], ["O", 0.1157, 0.1959, 0.9115], ["N", 0.2751, 0.7168, 0.3141], ["N", 0.7232, 0.9434, 0.8234], ["O", 0.4363, 0.78, 0.0698], ["Be", 0.9472, 0.6422, 0.6093], ["Be", 0.3041, 0.0177, 0.2108], ["Be", 0.3988, 0.2558, 0.8513], ["N", 0.1811, 0.3861, 0.5187], ["O", 0.0505, 0.7251, 0.9117], ["Be", 0.7977, 0.3723, 0.2628], ["Be", 0.5816, 0.3103, 0.2223], ["Be", 0.2058, 0.9702, 0.597], ["O", 0.7232, 0.9793, 0.5759], ["Be", 0.802, 0.0709, 0.5195], ["Be", 0.8853, 0.2235, 0.1899], ["Be", 0.2526, 0.1256, 0.6932], ["Lu", 0.8647, 0.7673, 0.8318], ["O", 0.961, 0.9205, 0.8099], ["Be", 0.2472, 0.8495, 0.3847], ["N", 0.0249, 0.2576, 0.6441], ["Be", 0.9857, 0.1666, 0.96], ["Be", 0.4001, 0.6511, 0.6258], ["Be", 0.3747, 0.012, 0.4561], ["O", 0.9317, 0.042, 0.5143], ["Be", 0.5153, 0.5527, 0.1095], ["O", 0.6255, 0.6353, 0.1024], ["O", 0.292, 0.7239, 0.6743], ["Be", 0.444, 0.8514, 0.1922], ["Be", 0.0803, 0.8597, 0.2245], ["Be", 0.1884, 0.4787, 0.0317], ["Be", 0.0381, 0.1671, 0.7701], ["Be", 0.5495, 0.8675, 0.4098], ["O", 0.4643, 0.5775, 0.7242], ["Be", 0.6753, 0.1328, 0.1444], ["Be", 0.5691, 0.6651, 0.5105], ["N", 0.286, 0.9821, 0.3455], ["Be", 0.7413, 0.1628, 0.3262], ["Be", 0.0149, 0.4284, 0.8918], ["N", 0.1299, 0.4397, 0.801], ["N", 0.0454, 0.4655, 0.0449], ["N", 0.2945, 0.254, 0.7465], ["O", 0.1064, 0.1423, 0.4503], ["Be", 0.4386, 0.2856, 0.3668], ["Be", 0.9808, 0.0839, 0.3861], ["Be", 0.6777, 0.9665, 0.9603], ["Be", 0.1771, 0.0833, 0.9747], ["O", 0.8414, 0.7128, 0.0359], ["O", 0.0358, 0.7343, 0.286], ["Be", 0.8587, 0.0096, 0.8234], ["O", 0.4628, 0.3857, 0.8591], ["Be", 0.7601, 0.9491, 0.2633], ["Be", 0.5731, 0.7531, 0.065], ["Be", 0.809, 0.2482, 0.8521], ["O", 0.1293, 0.8325, 0.1014], ["O", 0.6688, 0.7255, 0.7469], ["O", 0.7926, 0.4827, 0.0489], ["N", 0.9037, 0.143, 0.8413], ["O", 0.1205, 0.4995, 0.3049], ["Be", 0.0865, 0.966, 0.7942], ["Lu", 0.3951, 0.9777, 0.9717], ["Be", 0.7522, 0.6738, 0.633], ["Be", 0.2058, 0.3799, 0.3412], ["Be", 0.5819, 0.1744, 0.9389], ["Lu", 0.0324, 0.6654, 0.0916], ["O", 0.9793, 0.1445, 0.1031], ["Be", 0.1662, 0.7456, 0.5786], ["O", 0.9215, 0.3603, 0.1982], ["O", 0.5484, 0.3897, 0.3437], ["Be", 0.3553, 0.7924, 0.7882], ["O", 0.4379, 0.985, 0.1725], ["O", 0.7103, 0.1668, 0.4691], ["N", 0.4318, 0.6342, 0.4841], ["Be", 0.9423, 0.0277, 0.194], ["Be", 0.7397, 0.846, 0.5034], ["Be", 0.5228, 0.0599, 0.2764], ["Be", 0.8758, 0.4531, 0.4996], ["Be", 0.3023, 0.6321, 0.2006], ["O", 0.6578, 0.8516, 0.0343], ["O", 0.8594, 0.6073, 0.7153], ["Be", 0.1067, 0.2656, 0.516], ["Be", 0.7482, 0.6091, 0.0587], ["O", 0.1822, 0.9588, 0.9056], ["Be", 0.4357, 0.1458, 0.5941], ["N", 0.5568, 0.0909, 0.6615], ["Be", 0.4319, 0.6857, 0.3355], ["Be", 0.6097, 0.8416, 0.7911], ["O", 0.5167, 0.0061, 0.4223], ["O", 0.8207, 0.3978, 0.6173], ["Be", 0.3508, 0.6794, 0.0012], ["Be", 0.9137, 0.332, 0.6981], ["O", 0.6451, 0.0832, 0.0199], ["O", 0.4319, 0.5817, 0.227], ["Be", 0.1557, 0.0247, 0.376], ["O", 0.4403, 0.5683, 0.9763], ["O", 0.4217, 0.2435, 0.4985], ["Be", 0.1395, 0.6471, 0.3382], ["Be", 0.8023, 0.4834, 0.7435], ["Be", 0.6139, 0.0666, 0.5205], ["Be", 0.0377, 0.112, 0.5837], ["O", 0.8817, 0.138, 0.3014], ["O", 0.4946, 0.4004, 0.1191], ["N", 0.4662, 0.8858, 0.797], ["Be", 0.5989, 0.3712, 0.8062], ["O", 0.0553, 0.7171, 0.6582], ["Be", 0.4446, 0.4499, 0.2648], ["O", 0.611, 0.7934, 0.504], ["Be", 0.6717, 0.0081, 0.7038], ["O", 0.4853, 0.1962, 0.2568], ["Lu", 0.6554, 0.381, 0.5063], ["Be", 0.7868, 0.8315, 0.082], ["N", 0.3408, 0.035, 0.6039], ["Be", 0.1551, 0.8287, 0.9639], ["N", 0.0385, 0.9784, 0.2952], ["Be", 0.5045, 0.5252, 0.8524], ["O", 0.6558, 0.5774, 0.5757], ["Be", 0.4526, 0.9888, 0.6968], ["Be", 0.1161, 0.1696, 0.1637], ["O", 0.2813, 0.753, 0.9016], ["O", 0.1753, 0.6287, 0.4862], ["N", 0.1634, 0.867, 0.5031], ["N", 0.6658, 0.251, 0.8527], ["Lu", 0.9705, 0.8454, 0.4445], ["Be", 0.1192, 0.3708, 0.6666], ["O", 0.5623, 0.3318, 0.6644], ["O", 0.9765, 0.5381, 0.5163], ["Lu", 0.3671, 0.3818, 0.6277], ["Be", 0.4135, 0.4287, 0.9868], ["N", 0.1239, 0.0548, 0.6921], ["O", 0.5025, 0.7978, 0.3004], ["Be", 0.7593, 0.4395, 0.9153], ["N", 0.4355, 0.1635, 0.9511], ["O", 0.7862, 0.8812, 0.3737], ["O", 0.2383, 0.6055, 0.076], ["Lu", 0.345, 0.2479, 0.1215], ["Be", 0.605, 0.2129, 0.7223], ["O", 0.8426, 0.9378, 0.1486], ["O", 0.3386, 0.3703, 0.3039], ["Be", 0.1054, 0.5068, 0.4765], ["O", 0.8383, 0.757, 0.5629], ["Be", 0.9132, 0.4301, 0.0773], ["Be", 0.2056, 0.3218, 0.8574], ["Be", 0.2996, 0.6516, 0.4424], ["O", 0.2782, 0.3795, 0.9924], ["Be", 0.6119, 0.5941, 0.7221], ["N", 0.2295, 0.093, 0.1117], ["N", 0.7193, 0.2587, 0.2081], ["O", 0.7976, 0.4252, 0.3888]]}, "run_times": ["r²SCAN and HSE06 on the channel's crystal in our DFT code (4 atoms): 11 s on 16 vCPUs (Intel Xeon).", "melt, quench and vibrations of the glass with PET-MAD, 6 runs (153 atoms): 3,536 to 4,282 s each on 4 vCPUs (AMD EPYC).", "r²SCAN relaxation of the glass in our DFT code, 6 runs (153 atoms): 124 to 313 s each on 16 vCPUs (AMD EPYC, Intel Xeon).", "levels of the glass in our DFT code, once with HSE06 and twice with dielectric-dependent PBE0, 6 runs (153 atoms): 223 to 587 s each on 16 vCPUs (AMD EPYC).", "melt and quench of the insulator on the channel with PET-MAD, 10 runs (329 atoms): 925 to 2,318 s each on 16 vCPUs (AMD EPYC, Intel Xeon).", "r²SCAN relaxation of the stack in our DFT code, 10 runs (419 atoms): 372 to 817 s each on 16 vCPUs (AMD EPYC)."]}